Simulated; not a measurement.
{"molecule": "Pt(CO)2(PH3)", "what": "The cross section and rate for the ionisation of dicarbonyl(phosphine)platinum by electrons, with its polarisability, in the gas", "formula": "C2H3O2PPt", "ligands": {"CO": "carbonyl", "PH3": "phosphine"}, "about": "Each species is calculated as one molecule in vacuum, in its lowest form found. Molecules are chosen to fill series, and some have never been made.", "series": ["The ions of M(CO)2(PH3), in the gas", "The ions of Pt(CO)2L (L neutral), in the gas"], "method": {"structure": "The lowest form found of the neutral, a singlet, from starts that the learned potential OrbMol-v2 proposed. It was relaxed in ωB97X-D3(BJ), in PySCF.", "cross_section": "The binary-encounter-Bethe (BEB) model of Kim and Rudd (Phys. Rev. A 50, 3954), a formula with no fitted constant, on the binding and kinetic energies of Hartree–Fock orbitals from PySCF 2.15.1. Those are in def2-TZVP. The level with the largest share (98%) of the orbital that ωB97X-D3(BJ)'s ion lacks is moved to ωB97M-V's vertical ionisation energy, as is any that lies above that, and the others keep Hartree–Fock's energies, which are often too deep. The rates depend strongly on those levels, so they're rougher than the peak. It's the total over all the ions that a collision gives, but leaves out excitation followed by autoionisation. Orbitals of like energies are listed together. Atoms beyond Ne have that basis uncontracted, and SBKJC core potentials, after Huo and Kim (Chem. Phys. Lett. 319, 576). Ionisation from those cores is left out.", "on_G₀W₀'s_levels": "The same sum, on ωB97X-D3(BJ)'s orbitals in that basis, with their binding energies from PySCF's G₀W₀ (density-fitted, by analytic continuation), and with no level moved. Each estimates a band of the photoelectron spectrum, without spin–orbit coupling, though beyond about 20 eV a real band often breaks up into satellites. Levels that DFT puts deeper than 40 eV only keep DFT's energies, and are marked so. A level's make-up is Löwdin's, in the free atoms' orbitals.", "dipole_and_polarisability": "ωB97M-V without its VV10 term, in PySCF, with all electrons in x2c-TZVPPall and diffuse functions. The polarisability is the electronic part alone, from the dipole in small static fields."}, "checks_against_measurements": ["On 1 measured peak cross section of a transition metal's compound, BEB on Hartree–Fock's levels is off by 0.30 Å² (2.0%), but that is too few to judge. BEB on G₀W₀'s levels is off by 9.7%.", "The rates, and the cross sections away from the peak, aren't checked.", "On 23 measured first photoelectron bands of transition metals' compounds (mostly closed shells), G₀W₀ is off by a mean of 0.25 eV (2.6%) and at most 0.7 eV, which passes the limit of 5% that was set beforehand. Their deeper levels aren't checked.", "On 16 measured polarisabilities (of hydrides, halides, three metallocenes and OsO4), ωB97M-V is off by a mean of 0.31 Å³ (3.6%), which passes the limit of 6% that was set beforehand, as do its trends. It had no case like this one, so this counts as unchecked."], "vertical_ionisation_energy_eV": {"ωB97M-V": 8.41, "PBE0-D3(BJ)": 8.45, "r²SCAN-D4": 8.47, "B2GP-PLYP-D3(BJ)": 8.57, "CCSD(T)": 8.45}, "Hartree–Fock_orbitals_[binding_eV,kinetic_eV,electrons]": [[8.8, 42.5, 2, "moved to the ionisation energy"], [9.8, 51.1, 2], [10.5, 53.0, 2], [11.4, 60.1, 4], [14.4, 32.5, 2], [15.4, 17.5, 4], [17.2, 52.4, 8], [17.8, 51.9, 2], [19.0, 52.4, 2], [21.9, 65.9, 4], [24.4, 10.7, 2], [40.8, 77.7, 4], [70.5, 63.6, 6], [120.4, 48.9, 2], [309.6, 436.2, 4], [561.7, 794.4, 4]], "BEB_cross_section_Å²": {"10 eV": 0.291, "12 eV": 1.04, "15 eV": 2.44, "20 eV": 5.37, "30 eV": 10.2, "50 eV": 14.4, "70 eV": 15.4, "100 eV": 15.3, "200 eV": 12.5, "500 eV": 7.56, "1000 eV": 4.64}, "its_peak": {"eV": 80, "Å²": 15.5}, "BEB_rate_coefficient_for_Maxwellian_electrons_m³_per_s": {"kT = 2 eV": {"value": 5.2e-16, "with_the_methods'_highest_and_lowest_ionisation_energies": [4.9e-16, 5.2e-16]}, "kT = 3 eV": {"value": 3.6e-15, "with_the_methods'_highest_and_lowest_ionisation_energies": [3.5e-15, 3.6e-15]}, "kT = 5 eV": {"value": 2.1e-14, "with_the_methods'_highest_and_lowest_ionisation_energies": [2.1e-14, 2.1e-14]}, "kT = 10 eV": {"value": 1e-13, "with_the_methods'_highest_and_lowest_ionisation_energies": [1e-13, 1e-13]}}, "on_G₀W₀'s_levels": {"G₀W₀_levels_[binding_eV,kinetic_eV,electrons,make-up]": [[8.3, 44.6, 2, "37% Pt 5d, 21% P 3p"], [8.9, 51.5, 2, "53% Pt 5d"], [9.1, 53.2, 2, "79% Pt 5d"], [9.6, 58.8, 2, "91% Pt 5d"], [10.0, 60.8, 2, "86% Pt 5d"], [13.1, 32.3, 2, "45% P 3p, 34% Pt 5d"], [14.6, 17.7, 4, "47% H 1s, 46% P 3p"], [15.5, 53.5, 4, "57% O 2p, 29% C 2p"], [15.7, 53.1, 6, "55% O 2p, 28% C 2p"], [16.5, 57.8, 2, "45% O 2p"], [18.7, 68.4, 2, "48% O 2p, 23% C 2s"], [19.0, 58.3, 2, "30% C 2s, 28% O 2p"], [21.8, 10.6, 2, "58% P 3s, 35% H 1s"], [34.6, 78.9, 4, "57% O 2s"], [63.1, 64.3, 6, "99% Pt 5p", "DFT's"], [109.0, 50.2, 2, "97% Pt 5s", "DFT's"], [283.0, 435.4, 4, "99% C 1s", "DFT's"], [525.1, 793.7, 4, "100% O 1s", "DFT's"]], "BEB_cross_section_Å²": {"10 eV": 0.572, "12 eV": 1.78, "15 eV": 3.57, "20 eV": 7.4, "30 eV": 12.9, "50 eV": 17.3, "70 eV": 18.3, "100 eV": 17.9, "200 eV": 14.4, "500 eV": 8.63, "1000 eV": 5.27}, "its_peak": {"eV": 76, "Å²": 18.3}, "BEB_rate_coefficient_for_Maxwellian_electrons_m³_per_s": {"kT = 2 eV": 8.4e-16, "kT = 3 eV": 5.4e-15, "kT = 5 eV": 2.9e-14, "kT = 10 eV": 1.4e-13}, "agreement": "Its first level, at 8.31 eV, is 2% below ωB97M-V's vertical ionisation energy without its spin–orbit shift. Its peak is 18% above that on Hartree–Fock's levels, and its rate at kT = 3 eV is 50% above theirs."}, "in_ωB97M-V": {"dipole_moment_D": 3.16, "mean_polarisability_Å³": 14.4}, "atoms_in_ωB97X-D3(BJ)_Å": "Pt 0.000 0.000 0.000; C 0.569 1.764 0.524; O 0.902 2.809 0.829; C -1.328 -0.496 -1.305; O -2.113 -0.782 -2.078; P 1.069 -1.734 1.074; H 2.320 -2.119 0.555; H 1.457 -1.621 2.423; H 0.507 -3.022 1.165", "run_times": ["ωB97X-D3(BJ) relaxations of a neutral species, with its vibrations, and its single points in four functionals and with spin–orbit coupling, and its ions at that structure, its Hartree–Fock orbitals and its dipole in small fields, in PySCF (9 atoms): 802 s on 8 vCPUs (AMD EPYC).", "ωB97X-D3(BJ) single points of a neutral and its cation, with the neutral's Hartree–Fock orbitals and G0W0 levels, in PySCF (9 atoms): 71 s on 8 vCPUs (AMD EPYC)."]}